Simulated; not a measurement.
{"formula": "Pb5Zr3Ti2O15", "space_group": "Cmm2", "property": "band gap under pressure", "method": {"name": "r²SCAN, from cells of slightly less and more volume with the shape and atoms relaxed, at 0 K", "program": "dft", "known_error": "In our tests of r²SCAN on nine mostly stiff crystals without moments, the gap's dE/d ln V was on average 1.0 eV from the measured one and its dE/dP 7 meV per GPa, though a soft crystal's error per GPa can be many times that."}, "notes": ["The slopes leave out spin–orbit coupling, which can change them.", "The remaining notes are on the crystal's structure and ground state.", "The gap in r²SCAN is typically 20 to 30% too narrow, by our tests."], "caution": "Some of these results are doubtful; see the notes after them.", "values": {"gap_slope_with_pressure_meV_per_GPa": -6.3, "gap_slope_with_log_volume_eV": 0.66, "least_direct_gap_slope_with_log_volume_eV": 2.36, "hydrostatic_bulk_modulus_GPa": 106}, "structure": {"cell": {"a": 5.692, "b": 28.485, "c": 4.302}, "sites": [["Pb", "2a", 0, 0, 0], ["Pb", "4e", 0, 0.2032, 0.013], ["Pb", "4e", 0, 0.3966, 0.0047], ["Zr", "2b", 0, 0.5, 0.5669], ["Zr", "4e", 0, 0.1037, 0.5698], ["Ti", "4e", 0, 0.2977, 0.5634], ["O", "2b", 0, 0.5, 0.1097], ["O", "4c", 0.25, 0.25, 0.6584], ["O", "4e", 0, 0.1043, 0.1116], ["O", "4e", 0, 0.2967, 0.157], ["O", "8f", 0.2369, 0.3457, 0.6531], ["O", "8f", 0.2477, 0.0516, 0.6506]], "relaxed_in": "r²SCAN", "starting_structure": "a calculated one from the Materials Project"}, "ground_state": {"method": "r²SCAN", "program": "dft", "energy_above_hull_meV_per_atom": 31, "band_gap_eV": 2.6, "band_gap_with_spin_orbit_eV": 2.53, "magnetic_order": "none"}, "notes_on_the_results": {"notes": ["With 2% less and more volume (steps of 0.02 in ln V), and the shape and atoms relaxed, the pressure changes by +2.37 and −1.86 GPa, which is a bulk modulus of 106 GPa. Each 1% of volume changes a by 0.13%, b by 0.13% and c by 0.74%.", "The r²SCAN gap changes by −12 meV when squeezed and by +14 meV when stretched, so dE/d ln V is 0.66 eV and dE/dP is −6.3 meV per GPa.", "The least direct gap changes by −48 meV when squeezed and by +46 meV when stretched, so its dE/d ln V is 2.36 eV and its dE/dP is −22.3 meV per GPa.", "Its elastic constants didn't settle whether the structure is mechanically stable, and these results are for it with its symmetry kept.", "A slope of under 1 eV in the volume is within the method's error, so even its sign is unsure.", "The remaining notes are on the crystal's structure and ground state.", "The crystal's relaxation began in space group Cm with 25 atoms in the primitive cell, and ended within 0.03 Å of the higher symmetry of space group Cmm2."]}, "run_times": {"this_property": ["r²SCAN relaxation in a fixed cell, 9 runs (25 atoms, 112 k-points): from 22 s (1 step) to 2.0 min (10 steps) on 16 vCPUs (AMD EPYC), summing to 9.7 min.", "r²SCAN single point with band energies, 3 runs (25 atoms, 30 k-points, bands at 42 k-points): 17 to 20 s each on 16 vCPUs (AMD EPYC), summing to 54 s.", "Together these used 2.8 vCPU-hours."]}}